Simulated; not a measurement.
{"molecule": "TiF4(PH3)", "what": "The cross section and rate for the ionisation of tetrafluoro(phosphine)titanium by electrons, with its polarisability, in the gas", "formula": "H3F4PTi", "ligands": {"PH3": "phosphine"}, "about": "Each species is calculated as one molecule in vacuum, in its lowest form found. Molecules are chosen to fill series, and some have never been made.", "series": ["The ions of MF4(PH3), in the gas", "The ions of TiF4L (L neutral), in the gas"], "method": {"structure": "The lowest form found of the neutral, a singlet, from starts that the learned potential OrbMol-v2 proposed. It was relaxed in ωB97X-D3(BJ), in PySCF.", "cross_section": "The binary-encounter-Bethe (BEB) model of Kim and Rudd (Phys. Rev. A 50, 3954), a formula with no fitted constant, on the binding and kinetic energies of Hartree–Fock orbitals from PySCF 2.15.1. Those are in def2-TZVP. The level with the largest share (94%) of the orbital that ωB97X-D3(BJ)'s ion lacks is moved to ωB97M-V's vertical ionisation energy, as is any that lies above that, and the others keep Hartree–Fock's energies, which are often too deep. The rates depend strongly on those levels, so they're rougher than the peak. It's the total over all the ions that a collision gives, but leaves out excitation followed by autoionisation. Orbitals of like energies are listed together. Atoms beyond Ne have that basis uncontracted, and SBKJC core potentials, after Huo and Kim (Chem. Phys. Lett. 319, 576). Ionisation from those cores is left out.", "on_G₀W₀'s_levels": "The same sum, on ωB97X-D3(BJ)'s orbitals in that basis, with their binding energies from PySCF's G₀W₀ (density-fitted, by analytic continuation), and with no level moved. Each estimates a band of the photoelectron spectrum, without spin–orbit coupling, though beyond about 20 eV a real band often breaks up into satellites. Levels that DFT puts deeper than 40 eV only keep DFT's energies, and are marked so. A level's make-up is Löwdin's, in the free atoms' orbitals.", "dipole_and_polarisability": "ωB97M-V without its VV10 term, in PySCF, with all electrons in x2c-TZVPPall and diffuse functions. The polarisability is the electronic part alone, from the dipole in small static fields."}, "checks_against_measurements": ["On 1 measured peak cross section of a transition metal's compound, BEB on Hartree–Fock's levels is off by 0.30 Å² (2.0%), but that is too few to judge. BEB on G₀W₀'s levels is off by 9.7%.", "The rates, and the cross sections away from the peak, aren't checked.", "On 23 measured first photoelectron bands of transition metals' compounds (mostly closed shells), G₀W₀ is off by a mean of 0.25 eV (2.6%) and at most 0.7 eV, which passes the limit of 5% that was set beforehand. Their deeper levels aren't checked.", "On 16 measured polarisabilities (of hydrides, halides, three metallocenes and OsO4), ωB97M-V is off by a mean of 0.31 Å³ (3.6%), which passes the limit of 6% that was set beforehand, as do its trends. It had no case like this one, so this counts as unchecked."], "vertical_ionisation_energy_eV": {"ωB97M-V": 11.37, "PBE0-D3(BJ)": 11.2, "r²SCAN-D4": 10.97, "B2GP-PLYP-D3(BJ)": 11.29, "CCSD(T)": 11.43}, "Hartree–Fock_orbitals_[binding_eV,kinetic_eV,electrons]": [[12.2, 24.7, 2, "moved to the ionisation energy"], [15.7, 18.5, 4], [17.1, 84.9, 6], [17.8, 81.4, 6], [18.5, 78.4, 6], [18.9, 83.8, 6], [24.7, 10.4, 2], [42.2, 107.7, 8], [55.5, 66.5, 6], [85.7, 37.8, 2], [715.3, 1013.4, 8]], "BEB_cross_section_Å²": {"12 eV": 0.0687, "15 eV": 0.407, "20 eV": 1.75, "30 eV": 5.16, "50 eV": 8.51, "70 eV": 9.77, "100 eV": 10.2, "200 eV": 9.06, "500 eV": 5.85, "1000 eV": 3.69}, "its_peak": {"eV": 102, "Å²": 10.2}, "BEB_rate_coefficient_for_Maxwellian_electrons_m³_per_s": {"kT = 2 eV": {"value": 6.7e-17, "with_the_methods'_highest_and_lowest_ionisation_energies": [6.5e-17, 8.3e-17]}, "kT = 3 eV": {"value": 7.5e-16, "with_the_methods'_highest_and_lowest_ionisation_energies": [7.4e-16, 8.5e-16]}, "kT = 5 eV": {"value": 6.9e-15, "with_the_methods'_highest_and_lowest_ionisation_energies": [6.8e-15, 7.3e-15]}, "kT = 10 eV": {"value": 4.9e-14, "with_the_methods'_highest_and_lowest_ionisation_energies": [4.9e-14, 5e-14]}}, "on_G₀W₀'s_levels": {"G₀W₀_levels_[binding_eV,kinetic_eV,electrons,make-up]": [[11.6, 30.7, 2, "61% P 3p"], [14.5, 82.9, 4, "92% F 2p"], [14.8, 86.7, 2, "100% F 2p"], [15.0, 31.0, 4, "41% H 1s, 36% P 3p"], [15.3, 79.3, 6, "91% F 2p"], [15.9, 76.6, 6, "81% F 2p"], [16.3, 85.8, 6, "80% F 2p"], [22.2, 10.4, 2, "58% P 3s, 37% H 1s"], [35.9, 109.4, 8, "90% F 2s"], [47.4, 65.2, 6, "95% Ti 3p", "DFT's"], [72.5, 37.1, 2, "98% Ti 3s", "DFT's"], [673.7, 1012.9, 8, "100% F 1s", "DFT's"]], "BEB_cross_section_Å²": {"12 eV": 0.0416, "15 eV": 0.368, "20 eV": 2.66, "30 eV": 6.56, "50 eV": 10.3, "70 eV": 11.7, "100 eV": 12.2, "200 eV": 10.7, "500 eV": 6.83, "1000 eV": 4.29}, "its_peak": {"eV": 98, "Å²": 12.2}, "BEB_rate_coefficient_for_Maxwellian_electrons_m³_per_s": {"kT = 2 eV": 7.8e-17, "kT = 3 eV": 9.9e-16, "kT = 5 eV": 9.2e-15, "kT = 10 eV": 6.2e-14}, "agreement": "Its first level, at 11.55 eV, is 2% above ωB97M-V's vertical ionisation energy. Its peak is 19% above that on Hartree–Fock's levels, and its rate at kT = 3 eV is 31% above theirs."}, "in_ωB97M-V": {"dipole_moment_D": 4.0, "mean_polarisability_Å³": 9.34}, "atoms_in_ωB97X-D3(BJ)_Å": "Ti 0.000 0.000 0.000; F 0.634 0.463 -1.580; F 0.274 1.482 0.895; F -1.752 -0.139 0.144; F 0.969 -1.126 0.952; P -0.436 -2.372 -1.441; H 0.665 -3.050 -1.997; H -1.043 -3.470 -0.804; H -1.247 -2.336 -2.590", "run_times": ["ωB97X-D3(BJ) relaxations of a neutral species, with its vibrations, and its single points in four functionals and with spin–orbit coupling, and its ions at that structure, its Hartree–Fock orbitals and its dipole in small fields, in PySCF (9 atoms): 609 s on 8 vCPUs (AMD EPYC).", "ωB97X-D3(BJ) single points of a neutral and its cation, with the neutral's Hartree–Fock orbitals and G0W0 levels, in PySCF (9 atoms): 130 s on 4 vCPUs (Intel Xeon)."]}